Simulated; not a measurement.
{"material": "amorphous Si₇₇Mg₂₃ oxynitride with 43% N", "family": "silicate glasses and oxynitrides", "design": {"base": "Si", "second": "Mg", "second_percent": 23, "third": null, "third_percent": 0, "fourth": null, "fourth_percent": 0, "nitrogen": 43}, "nominal_atomic_percent": {"Mg": 9.36, "N": 25.5, "O": 33.8, "Si": 31.34}, "method": "One cell of this glass, which learned potentials quenched from the melt and DFT then relaxed. One cell's values scatter about the glass's. Springs kept the hot anions from pairing. So fast a quench leaves more disorder than a real glass has, and the composition may really crystallise or unmix. VASP then calculated the cells in r²SCAN+rVV10 at one k-point, without spin. A cell counts as relaxed if no force is over 0.15 eV/Å. A learned potential proposes how the ions follow a strain or a field, and directions in which it slides are pinned. That can leave one cell's modulus a fifth too high. The moduli are Voigt's averages, an upper bound. Neighbours are counted within 1.32 times the cation's usual distance to its three nearest anions, and their means are over the cations. The mean bond length averages each kind of bond's median. The formation energy is from the elements' crystals and molecules, whose runs had their own cutoff and k-meshes, with no correction. The electrons' responses are plain r²SCAN's. The spectrum is of independent electrons on a finer mesh, with the empty bands raised by HSE06's shift. Tauc's line is fitted where α is 30,000 to 200,000 per cm, and no gap is given where it ends well below the cells' lowest transitions. The index is at 633 nm, from ε∞ in a finite field, with that spectrum's dispersion.", "check_against_measurements": {"summary": "Against measurements on dense films and bulk glasses of oxides and oxynitrides, this method's mean error, and its root-mean-square error in a change, were: density 1% low and 5% (45 cases); Young's modulus 18% low and 21% (29 cases); index 1% high and 3% (34 cases); dielectric constant κ 3% low and 37% (76 cases); Tauc gap 13% low and 23% (31 cases, and 1 with no value). Over amorphous materials of all sorts, they were 1% high and 2% for 50 bond lengths, and 1% high and 13% for 53 coordination numbers. No formation energy or thermal conductivity was compared.", "properties": {"density": {"bar": "met", "least_change_taken_as_resolved": "12%"}, "Young's modulus": {"bar": "missed, with an error in a change of 21% (23% among films), against a bar of 11% and 64% for predicting no change", "least_change_taken_as_resolved": "26%"}, "refractive index": {"bar": "missed, with an error in a change of 4.1% among films, against a bar of 3.5% and 19% for predicting no change", "least_change_taken_as_resolved": "7%"}, "dielectric constant κ": {"bar": "missed, with an error in a change of 37% (45% among films), against a bar of 15% and 90% for predicting no change", "least_change_taken_as_resolved": "57%"}, "Tauc gap": {"bar": "missed, with an error in a change of 23%, against a bar of 9% and 39% for predicting no change", "least_change_taken_as_resolved": "26%"}, "mean bond length": {"bar": "missed, with an error in a change of 2.7% among films, against a bar of 2% and 22% for predicting no change", "least_change_taken_as_resolved": "4%"}, "mean coordination number": {"bar": "missed, with an error in a change of 13% (15% among films), against a bar of 10% and 69% for predicting no change", "least_change_taken_as_resolved": "17%"}}}, "atoms_in_the_cell": {"Mg": 10, "N": 26, "O": 35, "Si": 32}, "density_g_per_cm3": 2.831, "youngs_modulus_gpa": 151.031, "mean_coordination": 4.048, "mean_bond_length_angstrom": 1.784, "formation_energy_ev_per_atom": -2.133, "bulk_modulus_gpa": 97.784, "shear_modulus_gpa": 60.773, "failures": [], "structure_from_the_learned_potential": {"cubic_cell_side_angstrom": 10.69, "positions_angstrom": {"Mg": [[9.019, 1.472, 2.37], [7.292, 8.145, 6.161], [0.499, 4.149, 3.999], [4.721, 3.911, 2.193], [2.144, 1.5, 8.243], [6.466, 2.99, 4.553], [7.882, 6.399, 9.351], [7.819, 9.516, 9.586], [0.281, 1.149, 10.502], [4.552, 5.785, 10.43]], "N": [[0.992, 5.032, 7.779], [3.18, 2.811, 1.438], [7.268, 1.459, 1.082], [8.863, 1.752, 6.898], [0.572, 9.246, 3.51], [6.193, 6.011, 6.134], [6.725, 9.94, 5.585], [8.393, 9.463, 3.298], [6.106, 4.504, 0.55], [8.854, 5.973, 7.473], [4.547, 8.148, 1.733], [2.17, 9.504, 1.133], [7.797, 1.448, 4.184], [8.798, 0.597, 9.54], [6.299, 9.339, 8.165], [0.261, 5.875, 5.315], [6.342, 4.744, 3.3], [4.519, 0.303, 1.054], [3.426, 5.491, 1.555], [0.685, 4.248, 1.881], [7.385, 2.932, 9.202], [2.453, 0.882, 10.078], [5.312, 4.828, 8.658], [5.852, 7.379, 9.997], [7.2, 6.979, 1.615], [0.844, 9.317, 9.532]], "O": [[10.085, 4.755, 10.109], [9.357, 8.101, 5.337], [8.415, 5.443, 4.922], [2.515, 1.006, 5.37], [2.03, 3.728, 5.206], [9.925, 0.107, 5.117], [2.95, 2.895, 7.148], [3.696, 9.101, 9.491], [7.219, 3.665, 6.467], [3.521, 5.347, 6.573], [10.574, 0.377, 1.595], [9.375, 6.937, 3.096], [0.287, 1.656, 8.547], [4.492, 6.512, 3.962], [0.444, 7.689, 7.385], [9.077, 7.932, 9.68], [4.536, 2.754, 4.745], [4.283, 10.462, 6.774], [4.792, 2.411, 9.983], [1.783, 10.273, 7.378], [4.459, 7.309, 7.767], [9.536, 2.558, 0.524], [0.86, 6.761, 9.983], [2.306, 7.357, 3.189], [10.405, 8.444, 1.118], [2.439, 8.855, 5.509], [3.29, 9.824, 3.429], [6.182, 1.391, 7.278], [6.944, 7.437, 4.15], [8.642, 4.659, 1.691], [2.075, 4.422, 10.189], [9.887, 10.0, 7.537], [6.742, 9.493, 0.694], [10.075, 2.635, 4.369], [6.015, 10.553, 2.981]], "Si": [[6.192, 0.246, 1.403], [9.658, 0.846, 8.101], [2.135, 8.769, 3.929], [5.93, 10.481, 6.937], [6.024, 7.987, 0.856], [10.59, 8.052, 10.26], [7.087, 5.166, 1.766], [0.849, 5.218, 9.496], [3.695, 6.815, 2.551], [0.575, 9.223, 7.857], [7.172, 10.538, 4.112], [0.579, 9.631, 1.829], [3.164, 2.493, 5.464], [3.711, 9.694, 1.86], [9.611, 6.553, 4.644], [3.691, 1.665, 0.31], [9.983, 4.134, 0.951], [5.992, 6.082, 4.35], [4.893, 5.783, 7.349], [7.991, 7.805, 2.904], [7.423, 2.403, 7.539], [9.188, 1.583, 5.186], [5.878, 3.645, 9.75], [2.25, 4.403, 6.762], [8.126, 1.88, 10.398], [7.764, 5.237, 6.405], [2.848, 10.282, 6.133], [9.787, 9.409, 4.335], [5.057, 8.38, 8.848], [2.386, 9.856, 10.149], [2.267, 4.219, 1.189], [10.592, 6.166, 6.967]]}}, "structure_relaxed_by_dft": {"cubic_cell_side_angstrom": 10.661, "positions_angstrom": {"Mg": [[9.005, 1.486, 2.375], [7.273, 8.111, 6.147], [0.494, 4.145, 3.967], [4.72, 3.893, 2.189], [2.151, 1.505, 8.218], [6.446, 2.984, 4.534], [7.84, 6.387, 9.332], [7.817, 9.492, 9.554], [0.284, 1.155, 10.477], [4.526, 5.765, 10.394]], "N": [[0.986, 5.004, 7.761], [3.179, 2.795, 1.456], [7.249, 1.466, 1.091], [8.839, 1.765, 6.875], [0.579, 9.228, 3.517], [6.171, 6.007, 6.117], [6.701, 9.904, 5.57], [8.377, 9.444, 3.286], [6.088, 4.502, 0.54], [8.823, 5.954, 7.464], [4.541, 8.118, 1.729], [2.164, 9.481, 1.142], [7.765, 1.446, 4.171], [8.781, 0.603, 9.517], [6.286, 9.323, 8.155], [0.262, 5.848, 5.312], [6.329, 4.736, 3.287], [4.506, 0.297, 1.047], [3.426, 5.473, 1.542], [0.689, 4.241, 1.867], [7.364, 2.931, 9.171], [2.436, 0.885, 10.057], [5.28, 4.821, 8.623], [5.841, 7.348, 9.959], [7.195, 6.96, 1.599], [0.835, 9.286, 9.515]], "O": [[10.048, 4.734, 10.072], [9.332, 8.086, 5.331], [8.387, 5.438, 4.911], [2.508, 0.985, 5.342], [2.017, 3.711, 5.163], [9.898, 0.123, 5.11], [2.944, 2.889, 7.107], [3.686, 9.078, 9.47], [7.181, 3.66, 6.436], [3.501, 5.346, 6.524], [10.539, 0.384, 1.594], [9.369, 6.919, 3.086], [0.295, 1.66, 8.519], [4.476, 6.498, 3.956], [0.445, 7.661, 7.372], [9.051, 7.903, 9.658], [4.522, 2.743, 4.705], [4.267, 10.431, 6.775], [4.77, 2.408, 9.95], [1.772, 10.246, 7.36], [4.431, 7.304, 7.74], [9.513, 2.551, 0.529], [0.869, 6.726, 9.981], [2.286, 7.32, 3.177], [10.374, 8.416, 1.131], [2.44, 8.796, 5.513], [3.295, 9.778, 3.439], [6.159, 1.391, 7.249], [6.931, 7.425, 4.131], [8.62, 4.639, 1.694], [2.074, 4.375, 10.159], [9.848, 9.97, 7.518], [6.734, 9.467, 0.68], [10.037, 2.637, 4.321], [5.995, 10.507, 2.97]], "Si": [[6.176, 0.247, 1.396], [9.633, 0.854, 8.076], [2.131, 8.725, 3.933], [5.915, 10.45, 6.921], [6.012, 7.961, 0.846], [10.563, 8.018, 10.246], [7.07, 5.157, 1.756], [0.854, 5.186, 9.472], [3.682, 6.793, 2.542], [0.564, 9.196, 7.844], [7.15, 10.507, 4.1], [0.581, 9.61, 1.838], [3.149, 2.478, 5.427], [3.708, 9.662, 1.865], [9.595, 6.541, 4.634], [3.677, 1.658, 0.316], [9.958, 4.124, 0.948], [5.979, 6.071, 4.335], [4.865, 5.78, 7.316], [7.984, 7.787, 2.886], [7.398, 2.404, 7.517], [9.156, 1.595, 5.166], [5.855, 3.64, 9.714], [2.229, 4.403, 6.719], [8.101, 1.88, 10.372], [7.735, 5.227, 6.392], [2.84, 10.237, 6.119], [9.762, 9.393, 4.33], [5.042, 8.362, 8.825], [2.376, 9.832, 10.129], [2.271, 4.2, 1.193], [10.553, 6.141, 6.959]]}}, "run_times": ["melt and quench on the learned potential PET-MAD-S 1.6 (with VASP's single points, to correct its pressure), 6 runs (101 to 103 atoms): 4,157 to 6,533 s each on 4 vCPUs (AMD EPYC, Intel Xeon).", "r²SCAN+rVV10 relaxation in VASP, 6 runs (101 to 103 atoms): 209 to 310 s each on 16 vCPUs (AMD EPYC, Intel Xeon).", "r²SCAN response to a field in VASP, 4 runs (101 to 103 atoms): 407 to 1,115 s each on 16 vCPUs (AMD EPYC, Intel Xeon).", "r²SCAN+rVV10 force constants in VASP, 4 runs (101 to 103 atoms): 454 to 804 s each on 16 vCPUs (AMD EPYC, Intel Xeon).", "r²SCAN+rVV10 elastic constants in VASP, 6 runs (101 to 103 atoms): 683 to 1,232 s each on 16 vCPUs (AMD EPYC, Intel Xeon).", "HSE06 levels in VASP, 4 runs (101 to 103 atoms): 119 to 197 s each on 16 vCPUs (AMD EPYC).", "r²SCAN optical spectrum in VASP, 4 runs (101 to 103 atoms): 528 to 727 s each on 16 vCPUs (AMD EPYC)."]}